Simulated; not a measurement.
{"formula": "CsTmZnSe3", "space_group": "Cmcm", "property": "point defect", "of": {"defect": "Zn vacancy"}, "method": {"name": "HSE06 supercell at one k-point, with the atoms held where r²SCAN+rVV10 left them after a search in PBEsol, and corrected for its size", "program": "VASP 6.6.1, with our DFT code for the band gap and the permittivities, and pydefect 0.10.1 for the correction", "known_error": "This sort of defect wasn't checked systematically, but donors' levels deeper than 0.1 eV were 0.3 eV from measured ones on average, and anion vacancies' 0.5 eV; it binds localised holes less deeply than our study in r²SCAN, by up to 2 eV in the widest gaps."}, "notes": ["Charges from +2 to −2 were calculated, in a supercell of 48 atoms whose images lie 10.0 Å apart. There, at one mean-value k-point, away from Γ, VASP relaxed 31 defect structures with PBEsol, and then, with r²SCAN+rVV10, the best at each charge that the defect held. A relaxation stops, often at its first step in the second functional, once it is predicted to gain under 4 meV more in the first or 8 meV in the second, and that gain is counted. One that runs out of steps may have up to 50 meV left. The size correction (after Kumagai and Oba) uses a static permittivity of 6.7 to 12.2 by axis.", "At a charge of 0 or above, the vacancy's holes can bond the anions around it in many ways. So further starting structures brought those anions together, or moved one towards the empty site. The most promising new structures, if any, were also relaxed in r²SCAN+rVV10, and count where it finds them clearly lower. A still lower one isn't ruled out.", "The remaining notes are on the crystal's structure and ground state.", "Tm is calculated as trivalent, with its 4f electrons held in the core, so their moment and levels are left out. Its PAW file is pslibrary's, regenerated with an added f projector that was set by agreement with VASP.", "Tm's empty 4f level may really lie below the conduction band, and narrow the gap.", "The gap in r²SCAN+rVV10 is usually too narrow, unless a real 4f level lies inside it."], "caution": "Some of these results are doubtful; see the notes after them.", "structure": {"cell": {"a": 4.08, "b": 15.806, "c": 10.761}, "sites": [["Cs", "4c", 0, 0.2583, 0.25], ["Tm", "4a", 0, 0, 0], ["Zn", "4c", 0, 0.5407, 0.25], ["Se", "4c", 0, 0.946, 0.25], ["Se", "8f", 0, 0.3822, 0.5556]], "relaxed_in": "r²SCAN+rVV10", "starting_structure": "a measured one from the Crystallography Open Database"}, "values": {"host_band_gap_eV": 3.07, "stable_charges": null, "transition_levels": [{"charges": "+2/0", "above_valence_band_eV": null, "below_conduction_band_eV": null}, {"charges": "0/-2", "above_valence_band_eV": 0.92, "below_conduction_band_eV": 2.14}]}, "ground_state": {"method": "r²SCAN+rVV10", "program": "our DFT code", "energy_above_hull_meV_per_atom": 0, "magnetic_order_without_4f_moments": "none"}, "notes_on_the_results": {"notes": ["VASP then ran HSE06 on four of the defect's structures and on the perfect cell, with the atoms held. Those are the states that were stable in r²SCAN or might become so, and the hybrid hasn't tested any other charge. The valence-band top is the perfect cell's highest level, moved by r²SCAN's step from its k-point to the true top, and the gap of 3.1 eV is HSE06's by our DFT code. The 4f electrons of Tm are held in the core, so any band edge, level or trapping that they would bring is left out.", "As the Fermi level rises through the gap, the defect's charge seems to go from +2 to 0, then −2. (+2/0) isn't settled: at a charge of +1, its electron might trap itself in so polar a crystal, and no distortion that would trap it was calculated. Whatever that state's energy, the charges +2 and 0 cross 0.25 eV above the valence-band top and 2.81 eV below the conduction-band bottom. The charge of 0 may not be stable at all, since the state at a charge of +1 may lie lower. (0/−2) lies 0.92 eV above the valence-band top and 2.14 eV below the conduction-band bottom. It takes more than one electron at once (negative U), and there the charge −1 lies 0.17 eV higher.", "Counting from the valence-band top, the study from r²SCAN+rVV10's energies, in the same gap, has (+2/0) unsettled at 0.18 eV; (0/−1) unsettled at 0.40 eV; (−1/−2) at 1.09 eV. That study's energy at a charge of −1 isn't plain r²SCAN's, whose self-interaction tends to spread a carrier. The trapped hole's energy is taken from its orbital, as calculated in the same structure without that carrier.", "At a charge of −2, its 4 nearest Se (at first 2.42 to 2.53 Å away) move about 0.1 Å outwards. At a charge of 0, its 4 nearest Se (at first 2.42 to 2.53 Å away) move by up to 0.4 Å outwards and 0.9 Å inwards, and two Se have formed a bond of 2.43 Å. At a charge of +2, one Se atom nearby moves 2.7 Å, into the empty site, and then has 3 Se at 2.41 to 2.64 Å.", "With self-interaction taken out, the study in r²SCAN traps a hole 1.09 eV from the valence-band top, at a charge of −1. Methods can differ by half an eV or more on such a carrier, even on one structure.", "At a charge of +2 it has in effect become Se on Zn's site beside a vacancy of Se. No barrier to that change was calculated, so a plain vacancy may persist, with other levels. Only the nearest neighbours are listed, so longer bonds may be left out.", "HSE06 often makes so wide a gap too narrow, by a few tenths of an eV or, in the widest, by over 2 eV, so levels may lie further from one edge or both than is given, and one just inside the true gap may be missed."]}, "run_times": {"this_property": ["Our DFT code, r²SCAN single point, 2 runs (12 atoms): 14 s (48 k-points) and 20 s (120 k-points) on 4 vCPUs (Intel Xeon).", "Our DFT code, r²SCAN single point with band energies (12 atoms, 48 k-points, bands at 52 k-points): 13 s on 16 vCPUs (Intel Xeon).", "Our DFT code, r²SCAN single point with band energies, 2 runs (12 atoms): 13 s (48 k-points, bands at 8 k-points) and 27 s (81 k-points, bands at 4 k-points) on 4 vCPUs (Intel Xeon).", "Our DFT code, HSE06 single point with band energies (12 atoms, 48 k-points, bands at 1 k-point): 2.8 min on 16 vCPUs (Intel Xeon).", "Our DFT code, r²SCAN DFPT Γ-point phonons, permittivity and Born charges with their ground state (12 atoms, 81 k-points, 768-point k-mesh for the field's response in a reduced basis): 26 min on 16 vCPUs (Intel Xeon).", "pydefect, finite-size charge corrections, 37 runs: 2 to 6 s each on 4 vCPUs, summing to 95 s.", "Its runs, timed or not, include those on the perfect crystal, and the semilocal search for the defect's structures."]}}